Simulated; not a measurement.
{"formula": "CaZnGe2O6", "space_group": "C2/c", "property": "large polarons", "method": {"name": "r²SCAN, by Fröhlich's model and Feynman's solution of it, from the band masses, the Born charges and the vibrations at Γ", "program": "dft", "known_error": "In our tests on six simple semiconductors and halides, the electrons' coupling lay within 20% of the value that follows from measurements in five (listed by Devreese, arXiv:cond-mat/0004497) and was half of it in CuCl (whose measured phonon we took from memory), and holes, edges of d or f bands and compounds of Pb, Bi or Po weren't tested."}, "notes": ["Masses are in electron masses, at the polar phonons' energy from each band edge, and α is the Fröhlich coupling. The model leaves out short-range forces, which can trap a carrier whatever its α.", "Here k is in the reciprocal vectors of the cell that is given.", "The remaining notes are on the crystal's structure and ground state.", "The gap in r²SCAN is typically 20 to 30% too narrow, by our tests."], "structure": {"cell": {"a": 10.173, "b": 8.958, "c": 5.434, "beta": 105.26}, "sites": [["Ca", "4e", 0, 0.1956, 0.25], ["Zn", "4e", 0, 0.5916, 0.25], ["Ge", "8f", 0.2157, 0.0986, 0.7732], ["O", "8f", 0.1085, 0.4076, 0.1343], ["O", "8f", 0.1372, 0.2631, 0.6564], ["O", "8f", 0.1413, 0.0294, 0.0153]], "relaxed_in": "r²SCAN", "starting_structure": "a measured one from the Crystallography Open Database"}, "values": {"electron_frohlich_coupling": 1.7, "electron_polaron_binding_meV": 110, "electron_polaron_mass_m_e": 0.5, "hole_frohlich_coupling": 6.23, "hole_polaron_binding_meV": null, "hole_polaron_mass_m_e": null, "mean_longitudinal_polar_phonon_meV": 63}, "ground_state": {"method": "r²SCAN", "program": "dft", "energy_above_hull_meV_per_atom": 10, "magnetic_order": "none"}, "notes_on_the_results": {"notes": ["ε∞ is 3.48 and ε₀ is 10.1, and 1/ε∞ − 1/ε₀, as a mean over directions, is 0.188. The longitudinal polar modes that screen most lie between 33 and 107 meV. One mean stands for them only roughly.", "Electrons, at Γ: the conductivity mass is 0.36, and α uses ⟨√m⟩² = 0.36. Summed over the polar modes, α is 1.70, and with a mean phonon of 63 meV the length √(ħ/2mω) is 13.0 Å. The polaron is bound by 110 meV, and its mass is 0.50.", "Holes, at a point near k = (0, 0.77, 0): the conductivity mass is 4.4, and α uses ⟨√m⟩² = 4.9. Summed over the polar modes, α is 6.23, and with a mean phonon of 64 meV the length √(ħ/2mω) is 3.5 Å. The polaron is bound by 448 meV, and its mass is 53. With the band's anisotropy, the coupling adds to the polaron's mass, to first order, as α = 8.09 would in a round band. By direction and band, the masses run from about 1.8 to 13 or more, so one mass stands for them only roughly. The polaron's binding and mass count as no value, since so strongly coupled a carrier may well trap itself and hop, which a large polaron's model doesn't describe. Many carriers would lie further from the edge than the band was followed, so the conductivity mass and the polaron's mass are rough. Another valley at a point near k = (0.44, 0, −0.04), 0.05 eV further from the gap, is left out.", "Each band within 0.12 eV of an edge is calculated out to 0.4 Å⁻¹ from it, and interpolated smoothly between the calculated directions. The conductivity mass is from the carriers' mean squared speed in those bands, by Boltzmann's weights. Their kT is set to two fifths of the phonons' energy, so that a parabolic band's current would be carried at that energy.", "For the coupling and the range of masses, a band is taken as a parabola in each direction, which understates α and the polaron's mass where it flattens further out. Where it doesn't reach the phonons' energy, the parabola is fitted where it comes nearest to that, and is rough. In the coupling, a split-off band counts by its Boltzmann factor at 300 K, or is left out if it's over 0.04 eV away and flat in some direction. A polaron's mass is the conductivity mass times the factor that Feynman's whole solution gives for the ellipsoid that best fits its band."]}, "run_times": {"this_property": ["r²SCAN DFPT Γ-point phonons, permittivity and Born charges with their ground state (20 atoms, 45 k-points, 45-point k-mesh for the density and further k-points of its own for the field's response): 44 s on 16 vCPUs (AMD EPYC).", "r²SCAN single point with band energies, 2 runs (20 atoms, 45 k-points): 18 s (bands at 105 k-points) and 22 s (bands at 196 k-points) on 16 vCPUs (AMD EPYC).", "r²SCAN single point with band energies, 3 runs (20 atoms, 45 k-points): from 8 s to 17 s (both of those: bands at 17 k-points) on 4 vCPUs, summing to 36 s.", "Together these used 25 vCPU-minutes."]}}